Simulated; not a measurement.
{"guest": "Mn", "face": "Ir(111)", "about": "Mn in place of Ir, from the face inwards. That bears on whether it gathers at the face of a growing film of Ir, or is buried in it. The face was cut from the crystal with a = 3.86 Å.", "method": "Plane-wave PAW DFT in VASP 6.6.1, with its usual datasets at 450 eV. rev-vdW-DF2 made the structures, from the proposals of the learned potential PET-MAD. RPBE, BEEF-vdW and r²SCAN+rVV10 are single points on those, with all lengths scaled to each one's own lattice. The face is an ideal one, in a small cell with no other defect, and energies are electronic unless they say otherwise. The slab is Ir54, 11.1 Å thick with its lowest 18 atoms held, in a cell of 0.58 nm² by 24.6 Å. Its k-mesh is 3×3 for structures and 4×4 shifted for energies, which are extrapolated from a Gaussian smearing of 0.2 eV, and have a dipole correction. The guest's runs have spin, starting with a moment on the guest or from another method's orbitals, and rev-vdW-DF2's nonlocal term has its form for spin. Against rev-vdW-DF2's, lengths are +0.7% in RPBE, +0.6% in BEEF-vdW, -0.4% in r²SCAN+rVV10. The guest is counted from a free Mn atom, in the gas, and the atom that it replaces from solid Ir.", "search": "One Ir atom was replaced in each of 3 of its planes. At each site, PET-MAD relaxed 32 starts up to 1.5 Å off the site, and DFT the lowest one or two that stayed within 2.4 Å of it and left the other atoms on theirs. Any structure in which whole planes of the film had slid was set aside, even if lower, since these values are for the unfaulted film. The guest may be lower between the atoms, on top of the face, or where a neighbour has filled the site, none of which is sought here, and nor is any barrier.", "known_errors": ["Our check against measurements, mostly quoted ones, had only lone atoms in pure metals, with no halogen and only two on a lattice site. It added the interstitials' zero-point energies. For the deepest H's energy against the enthalpy of solution in the bulk, in 14 cases (H), rev-vdW-DF2 was off by a mean 0.11 eV (24% of their mean size), and by 21% in the changes between them, which met our mark. The first figure is 42% in RPBE, 52% in BEEF-vdW and 23% in r²SCAN+rVV10. For the face's state against the deepest, beside the enthalpy of segregation, in 15 cases (C, S, Si and H), rev-vdW-DF2 was off by a mean 0.29 eV (23% of their mean size), and by 56% in the changes between them, which missed our mark. The first figure is 25% in RPBE, 25% in BEEF-vdW and 30% in r²SCAN+rVV10. Those on a lattice site were off by 0.70 eV (50%) and 0.75 eV (79%), against measurements that we had marked beforehand as weak.", "In random samples, the differences between a case's states and tops moved by a mean 0.01 eV (1% of their mean size) and at most 0.10 eV, in 174 cases, with two more k-points each way in rev-vdW-DF2. Lone atoms' formation energies then moved by a mean 0.01 eV (1% of their mean size) and at most 0.14 eV, in 171 cases. The Bader charges' grid wasn't tested.", "Our DFT code, a second code with its own datasets, differed on the energies between states and tops by a mean 0.02 eV (1% of their mean size) and at most 0.14 eV, in 122 cases, and in r²SCAN+rVV10 by a mean 0.02 eV (1% of their mean size) and at most 0.15 eV, in 122 cases. It didn't repeat the formation energies.", "On lattice sites, a larger slab moved those differences in rev-vdW-DF2 by a mean 0.11 eV (13% of their mean size) and at most 0.53 eV, in 18 cases, and the formation energies by a mean 0.09 eV (5% of their mean size) and at most 0.59 eV, in 20 cases.", "Between the atoms, a larger slab moved those differences in rev-vdW-DF2 by a mean 0.08 eV (4% of their mean size) and at most 0.37 eV, in 9 cases, and the formation energies by a mean 0.05 eV (4% of their mean size) and at most 0.20 eV, in 9 cases.", "With three times the starts, on the same potential, 1 of 119 states and 1 of 15 tops were new or over 0.05 eV lower."], "sites": [{"site_under_the_outermost_atoms_Å": 0.0, "the_guest_lies": "in the site", "formation_energy_eV": {"rev-vdW-DF2": -4.51, "RPBE": -3.95, "BEEF-vdW": -4.02, "r²SCAN+rVV10": -4.6, "range": "0.65 eV, 15% of their mean size", "signs": "agree"}, "energy_over_that_at_4.4_Å_eV": {"rev-vdW-DF2": 0.0, "RPBE": -0.03, "BEEF-vdW": -0.06, "r²SCAN+rVV10": -0.26, "range": "0.26 eV, of values near zero", "signs": "too near zero to tell"}, "in_rev-vdW-DF2": {"move_off_the_site_Å": 0.07, "height_over_the_clean_face's_outermost_atoms_Å": 0.07, "nearest_neighbours_Å": {"Ir": [2.73, 2.73, 2.73, 2.74, 2.74, 2.74, 2.74, 2.74, 2.74]}, "bader_charge_e": 0.8, "largest_move_of_a_film_atom_Å": 0.02, "change_of_the_cell's_moment_μB": 2.7, "it_and_its_neighbours_Å": "Mn 0.00 0.00 0.07; Ir 0.00 -1.56 -2.17; Ir -1.35 0.78 -2.17; Ir 1.35 0.78 -2.17; Ir -1.36 2.37 -0.01; Ir 1.37 -2.36 -0.01; Ir 1.36 2.37 -0.01; Ir -1.37 -2.36 -0.01; Ir 2.74 -0.01 -0.01; Ir -2.74 -0.01 -0.01"}}, {"site_under_the_outermost_atoms_Å": 2.2, "the_guest_lies": "in the site", "formation_energy_eV": {"rev-vdW-DF2": -4.83, "RPBE": -4.26, "BEEF-vdW": -4.3, "r²SCAN+rVV10": -4.76, "range": "0.57 eV, 13% of their mean size", "signs": "agree"}, "energy_over_that_at_4.4_Å_eV": {"rev-vdW-DF2": -0.32, "RPBE": -0.34, "BEEF-vdW": -0.34, "r²SCAN+rVV10": -0.42, "range": "0.10 eV, 28% of their mean size", "signs": "agree"}, "in_rev-vdW-DF2": {"move_off_the_site_Å": 0.01, "height_over_the_clean_face's_outermost_atoms_Å": -2.17, "nearest_neighbours_Å": {"Ir": [2.64, 2.64, 2.64, 2.7, 2.7, 2.7, 2.7, 2.7, 2.7, 2.72, 2.72, 2.72]}, "bader_charge_e": 0.84, "largest_move_of_a_film_atom_Å": 0.05, "change_of_the_cell's_moment_μB": 2.2, "it_and_its_neighbours_Å": "Mn 0.00 0.00 -2.17; Ir -1.33 -0.77 -0.03; Ir 1.33 -0.77 -0.03; Ir 0.00 1.54 -0.03; Ir -2.70 0.00 -2.19; Ir -1.35 -2.34 -2.19; Ir 2.70 0.00 -2.19; Ir 1.35 2.34 -2.19; Ir -1.35 2.34 -2.19; Ir 1.35 -2.34 -2.19; Ir 0.00 -1.56 -4.39; Ir -1.35 0.78 -4.39; Ir 1.36 0.78 -4.40"}}, {"site_under_the_outermost_atoms_Å": 4.4, "the_guest_lies": "in the site", "formation_energy_eV": {"rev-vdW-DF2": -4.51, "RPBE": -3.92, "BEEF-vdW": -3.96, "r²SCAN+rVV10": -4.34, "range": "0.59 eV, 14% of their mean size", "signs": "agree"}, "in_rev-vdW-DF2": {"move_off_the_site_Å": 0.01, "height_over_the_clean_face's_outermost_atoms_Å": -4.41, "nearest_neighbours_Å": {"Ir": [2.7, 2.7, 2.7, 2.7, 2.7, 2.7, 2.7, 2.7, 2.7, 2.7, 2.71, 2.71]}, "bader_charge_e": 0.79, "largest_move_of_a_film_atom_Å": 0.03, "change_of_the_cell's_moment_μB": 1.6, "it_and_its_neighbours_Å": "Mn 0.00 0.00 -4.41; Ir -1.35 -0.78 -2.21; Ir 1.35 -0.78 -2.21; Ir 0.00 1.56 -2.21; Ir -1.35 -2.34 -4.41; Ir -2.70 0.00 -4.41; Ir -1.35 2.34 -4.41; Ir 1.35 -2.34 -4.41; Ir 2.70 0.00 -4.41; Ir 1.35 2.34 -4.41; Ir 0.00 -1.56 -6.62; Ir 1.35 0.78 -6.62; Ir -1.35 0.78 -6.62"}}], "run_times": ["rev-vdW-DF2 single points on a crystal at several volumes in VASP (1 atoms): 359 s on 16 vCPUs (AMD EPYC).", "RPBE single points on a crystal at several volumes in VASP (1 atoms): 35 s on 16 vCPUs (AMD EPYC).", "BEEF-vdW single points on a crystal at several volumes in VASP (1 atoms): 226 s on 16 vCPUs (Intel Xeon).", "r²SCAN+rVV10 single points on a crystal at several volumes in VASP (1 atoms): 80 s on 16 vCPUs (AMD EPYC).", "a search with the learned potential PET-MAD, 4 runs (54 atoms): 47 to 60 s each on 16 vCPUs (AMD EPYC).", "rev-vdW-DF2 relaxation of a slab in VASP, with the learned potential PET-MAD choosing the steps, 5 runs (54 atoms): 878 to 3,526 s each on 16 vCPUs (AMD EPYC, Intel Xeon).", "rev-vdW-DF2 single point on a slab in VASP, with Bader's charges by critic2, 4 runs (54 atoms): 440 to 2,342 s each on 16 vCPUs (AMD EPYC).", "RPBE, BEEF-vdW and r²SCAN+rVV10 single points on a slab in VASP, 4 runs (54 atoms): 1,886 to 4,098 s each on 16 vCPUs (AMD EPYC).", "rev-vdW-DF2 test for spin in VASP (54 atoms): 1,408 s on 16 vCPUs (AMD EPYC).", "rev-vdW-DF2 relaxation of a molecule, and its single points in four functionals, in VASP, 2 runs (1 to 2 atoms): 132 to 882 s each on 16 vCPUs (AMD EPYC)."]}